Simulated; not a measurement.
{"formula": "Ba4Se2BrCl", "space_group": "P2/m", "property": "electric field gradients and quadrupole couplings", "method": {"name": "r²SCAN+rVV10", "program": "dft", "known_error": "In our tests on 74 crystals, 83 quadrupole couplings of various elements lay typically 10% from the measured ones, and within 25% four times in five, though small ones can be far off."}, "notes": ["The gradients are for atoms at rest. Vzz is the tensor's principal value of largest size. A coupling is the size of eQVzz/h, for the isotope's tabulated quadrupole moment Q (Stone, IAEA, INDC(NDS)-0833, 2021). A site's number counts its element's sites in the structure's order."], "structure": {"cell": {"a": 7.896, "b": 4.63, "c": 8.018, "beta": 109.9}, "sites": [["Ba", "2m", 0.2386, 0, 0.7427], ["Ba", "2n", 0.241, 0.5, 0.2507], ["Se", "1a", 0, 0, 0], ["Se", "1f", 0, 0.5, 0.5], ["Br", "1e", 0.5, 0.5, 0], ["Cl", "1g", 0.5, 0, 0.5]], "relaxed_in": "r²SCAN+rVV10", "starting_structure": "a calculated one from the Alexandria database"}, "values": {"sites": {"Ba1": {"Vzz_1e21_V_per_m2": 2.17, "asymmetry": 0.53, "isotope": "137Ba", "quadrupole_coupling_size_MHz": 12.4, "highest_NQR_line_MHz": 6.46}, "Ba2": {"Vzz_1e21_V_per_m2": 1.97, "asymmetry": 0.68, "isotope": "137Ba", "quadrupole_coupling_size_MHz": 11.3, "highest_NQR_line_MHz": 6.04}, "Se1": {"Vzz_1e21_V_per_m2": 1.71, "asymmetry": 0.17}, "Se2": {"Vzz_1e21_V_per_m2": 1.87, "asymmetry": 0.07}, "Br": {"Vzz_1e21_V_per_m2": -2.0, "asymmetry": 0.28, "isotope": "79Br", "quadrupole_coupling_size_MHz": 15.0, "highest_NQR_line_MHz": 7.58}, "Cl": {"Vzz_1e21_V_per_m2": -0.65, "asymmetry": 0.35, "Vzz_axis": "at 53° to its shortest bond (to Ba)", "isotope": "35Cl", "quadrupole_coupling_size_MHz": 1.28, "highest_NQR_line_MHz": 0.651}}}, "ground_state": {"method": "r²SCAN+rVV10", "program": "dft", "energy_above_hull_meV_per_atom": 31, "magnetic_order": "none"}, "notes_on_the_results": {"notes": ["By Löwdin's projections, Cl's p orbital along the axis of Vzz holds 1.81 electrons, and the two across it 1.81 each on average. These counts move charge from anions to cations, so they compare only between sites with like neighbours, and to about 0.03 electron. In our tests an imbalance of under 0.2 electron followed the gradient poorly.", "At Ba1, Ba2, Se1, Se2 and Br, a coarser mesh of k-points may change the gradient by up to a quarter, or by 0.04 × 10²¹ V/m² where it is small."]}, "run_times": {"this_property": ["r²SCAN+rVV10 single point with electric field gradients, 2 runs (8 atoms): 17 s (1,458 k-points) and 40 s (686 k-points) on 16 vCPUs.", "r²SCAN+rVV10 single point (8 atoms, 336 k-points): 26 s on 16 vCPUs (Intel Xeon).", "Together these used 22 vCPU-minutes."]}}